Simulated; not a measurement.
{"formula": "Li2USnSe4", "space_group": "P2/m", "property": "effective masses", "method": {"name": "r²SCAN without spin–orbit coupling or phonons, as the bare bands' conductivity masses, averaged over each edge's carriers at 300 K", "program": "The DFT code and BoltzTraP2 26.3.1"}, "notes": ["A carrier's mass is the harmonic mean over directions.", "The distance to the next band is the least at one k-point, among the states within 0.1 eV of the edge.", "A density-of-states mass is that of one band with both spins which would hold as many carriers.", "The moments are held in their order, which a real crystal may have lost at 300 K. Another order, even of nearly the same energy, can halve or double a heavy mass.", "In reality an actinide's 5f bands are much changed by spin–orbit coupling and by correlation, which are left out, so the figures for any edge that is made of them are only a rough guide.", "Coordinates of k are in the reciprocal axes of the conventional cell.", "The remaining notes are on the crystal's structure and ground state.", "A partly filled 5f shell has several states in r²SCAN, and a calculation can end in one that is up to 0.1 eV per atom above the lowest, with another gap and another ranking of the magnetic orders.", "The ground state's moments on uranium are the spins alone, without the orbital moments that spin–orbit coupling brings. The real moments on uranium, and their order, may be quite different, or they may vanish.", "r²SCAN puts the filled 5f levels of uranium too high and the empty ones too low, so the real gap may be much wider than r²SCAN's.", "r²SCAN can choose the wrong magnetic order, or give one to a crystal that really has none."], "caution": "Some of these results are doubtful; see the notes after them.", "structure": {"cell": {"a": 6.836, "b": 4.148, "c": 7.337, "beta": 110.58}, "sites": [["Li", "1a", 0, 0, 0], ["Li", "1f", 0, 0.5, 0.5], ["U", "1e", 0.5, 0.5, 0], ["Sn", "1g", 0.5, 0, 0.5], ["Se", "2m", 0.2462, 0, 0.7546], ["Se", "2n", 0.2487, 0.5, 0.2286]], "relaxed_in": "r²SCAN", "starting_structure": "a calculated one from the Alexandria database"}, "values": {"electron_mass_mₑ": 3.9, "electron_masses_by_direction_mₑ": {"along b": 2.7, "at 2° from c": 2.8, "at 2° from the normal to the bc plane": 37}, "electron_density_of_states_mass_mₑ": 3.5, "effective_density_of_conduction_states_at_300_K_per_cm3": 1.6e+20, "conduction_bottom_at": "zone-boundary point k = (0.5, 0.5, 0)", "distance_to_the_next_conduction_band_of_its_spin_eV": 0.17, "distance_to_the_conduction_bottom_of_the_other_spin_eV": 0.89, "hole_mass_mₑ": 0.77, "hole_masses_by_direction_mₑ": {"normal to the ab plane": 0.44, "along b": 0.8, "along a": 2.7}, "hole_density_of_states_mass_mₑ": 1.7, "effective_density_of_valence_states_at_300_K_per_cm3": 5.4e+19, "valence_top_at": "near k = (0.1, 0.1, 0.44)", "distance_to_the_next_valence_band_of_its_spin_eV": 0.04, "distance_to_the_valence_top_of_the_other_spin_eV": 0.01}, "ground_state": {"method": "r²SCAN", "program": "dft", "energy_above_hull_meV_per_atom": 37, "magnetic_order": "ferromagnetic", "kind_of_order_is_decided_in_this_method": false}, "notes_on_the_results": {"notes": ["HSE06 puts the conduction bottom at zone-boundary point k = (0, 0.5, 0), so the electrons' masses may differ from these.", "HSE06 puts the valence top at zone-boundary point k = (0, 0.5, 0), so the holes' masses may differ from these.", "The gap of these bands, 0.45 eV, is well under HSE06's, 1.20, so their edges may be other states than the real ones, or have other shapes.", "The remaining notes are on the crystal's structure and ground state.", "The magnetic order is undecided, since the states that were compared may fill their orbitals differently."], "on_the_method": {"known_error": "We have no test on magnets or on bands as narrow as its electrons', whose masses depend strongly on the functional, and whose real carriers often hop as small polarons."}}, "run_times": {"this_property": ["r²SCAN single point with band energies, 6 runs (8 atoms, 200 k-points, spin-polarised): from 17 s (bands at 84 k-points) to 1.7 min (bands at 320 k-points) on 16 vCPUs (Intel Xeon), summing to 4.1 min.", "BoltzTraP2, band interpolation and Boltzmann transport (8 atoms, 6 bands, 599 irreducible k-points): 9 s on 4 vCPUs (Intel Xeon).", "Together these used 66 vCPU-minutes."]}}